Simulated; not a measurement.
{"formula": "PtTe2I", "space_group": "C2/m", "property": "Bader charges", "method": {"name": "r²SCAN+rVV10, with Bader's analysis of the density", "program": "our DFT code", "known_error": "In our tests on over 100 crystals, our DFT code's and VASP's mean charges of an element differed by 0.01 e in the median, and by about 0.3 e at most, in perchlorates, where our DFT code's match a calculation with all the electrons."}, "notes": ["A Bader charge is not an oxidation state: in a salt it's usually smaller, and in an alloy it also counts how the atoms share the space.", "Our own script averages the atoms' charges, and gives any maximum of the density on a bond between two like atoms of a non-metal or metalloid to those atoms.", "Electrons between the atoms, as in an electride, count as an atom's unless the density has a maximum there.", "The values leave out spin–orbit coupling."], "structure": {"cell": {"a": 7.032, "b": 4.06, "c": 8.152, "beta": 106.93}, "sites": [["Pt", "2a", 0, 0, 0], ["Te", "4i", 0.2756, 0, 0.8297], ["I", "2d", 0, 0.5, 0.5]], "relaxed_in": "r²SCAN+rVV10", "starting_structure": "a calculated one from the Open Quantum Materials Database"}, "values": {"mean_charges_e": {"Pt": -0.52, "Te": 0.42, "I": -0.32}, "mean_basin_volumes_Å3": {"Pt": 21.4, "Te": 25.9, "I": 38.1}}, "ground_state": {"method": "r²SCAN+rVV10", "program": "our DFT code", "energy_above_hull_meV_per_atom": 7, "magnetic_order": "none"}, "notes_on_the_results": {"notes": ["The remaining notes are on the crystal's structure and ground state.", "The crystal's structure is within 0.1 Å of space group R-3m."]}, "run_times": {"this_property": ["Our DFT code, r²SCAN+rVV10 single point with Bader charges (4 atoms, 1,792 k-points): 17 s on 16 vCPUs (Intel Xeon)."]}}